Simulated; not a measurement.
{"formula": "V(PO4)F", "space_group": "P-1", "property": "magnetic ordering temperature, exchange couplings and magnons", "method": {"name": "r²SCAN+U (U = 1 eV on V) fit to collinear orders' energies, with a classical Monte Carlo", "program": "The DFT code and UppASD 6.0.2", "known_error": "On oxides and fluorides with a U it was mostly too low, and came within a quarter of the measured ordering temperature for 7 of 9 in our first test but only 1 of 11 in a second, where it gave 0.1 to 2 times the measured one, and it was far too high for a ferromagnetic iodide."}, "notes": ["The couplings are from the energies of collinear orders, with the relaxed crystal held. 27 runs were made, in cells of up to 28 atoms. The k-meshes have 30 to 72 points.", "The Curie–Weiss temperature is much rougher than an ordering temperature, and can have the wrong sign where couplings compete.", "A coupling's neighbours are the number of such pairs that an atom of its first site has, on average.", "With the same couplings, quantum spins S would have mean-field and Curie–Weiss temperatures (S + 1)/S times as large as these classical ones.", "With a U the couplings and magnons may still be too strong. Classical spins order too low, which can hide that in the temperature.", "An element's sites are numbered as they come in the structure.", "The remaining notes are on the crystal's structure and ground state.", "r²SCAN+U can choose the wrong magnetic order, or give one to a crystal that really has none.", "A U can give moments to a compound with one d electron that really has none, as it does the metal SrVO₃, and VO₂, whose ions really pair."], "values": {"curie_temperature_K": 12, "mean_field_temperature_K": 17, "curie_weiss_temperature_K": 17, "model_keeps_the_order": true, "magnon_bandwidth_meV": 15, "spin_wave_stiffness_meV_Å2": 28, "exchange_stiffness_pJ_per_m": 0.13, "mean_spins_with_what_they_induce_μB": {"V1": 1.0, "V2": 1.0}, "chief_couplings": [{"pair": "V1–V2", "distance_Å": 3.64, "neighbours": 2, "J_meV": 0.97}, {"pair": "V1–V2", "distance_Å": 5.18, "neighbours": 2, "J_meV": 0.7}, {"pair": "V1–V2", "distance_Å": 5.26, "neighbours": 2, "J_meV": 0.04}, {"pair": "V1–V2", "distance_Å": 6.08, "neighbours": 2, "J_meV": 0.21}, {"pair": "V1–V1", "distance_Å": 5.11, "neighbours": 2, "J_meV": 0.05}, {"pair": "V1–V1", "distance_Å": 5.13, "neighbours": 2, "J_meV": 0.32}, {"pair": "V1–V1", "distance_Å": 7.28, "neighbours": 2, "J_meV": 0.02}, {"pair": "V2–V2", "distance_Å": 5.11, "neighbours": 2, "J_meV": 0.06}, {"pair": "V2–V2", "distance_Å": 5.13, "neighbours": 2, "J_meV": 0.09}, {"pair": "V2–V2", "distance_Å": 7.28, "neighbours": 2, "J_meV": 0.05}]}, "structure": {"cell": {"a": 5.107, "b": 5.133, "c": 7.234, "alpha": 108.01, "beta": 109.4, "gamma": 94.69}, "sites": [["V", "1a", 0, 0, 0], ["V", "1h", 0.5, 0.5, 0.5], ["P", "2i", 0.1221, 0.4253, 0.7613], ["O", "2i", 0.1614, 0.2696, 0.9123], ["O", "2i", 0.1745, 0.6616, 0.4092], ["O", "2i", 0.1874, 0.7447, 0.8867], ["O", "2i", 0.3436, 0.3708, 0.6592], ["F", "2i", 0.32, 0.1509, 0.2658]], "relaxed_in": "r²SCAN+U (U = 1 eV on V)", "starting_structure": "a calculated one from the Alexandria database"}, "ground_state": {"method": "r²SCAN+U", "program": "dft", "energy_above_hull_meV_per_atom": 6, "magnetic_order": "ferromagnetic"}, "notes_on_the_results": {"notes": ["They are fitted to E = −Σ J e·e over pairs of unit vectors, so a positive J favours parallel spins. There are 16 couplings, out to 7.3 Å, which take in those of longer bonds. Of the couplings, 6 are too small to tell from none, and taken as none. The fit has no separate term for 2 bonds within that reach, the shortest at 7.14 Å, so their couplings are either missing or taken in by others. The fit misses the energies by 0.01 meV per spin, where those energies span 3.9 meV per spin.", "All of one atom's couplings add up to: V1 +4.63, V2 +4.25 meV.", "In the model this order is stable against every small turn, so no spiral, canting or other order lies lower.", "The magnons are from linear spin-wave theory without anisotropy. Their stiffness is the geometric mean of three principal values that run from 12 to 55 meV Å².", "The remaining notes are on the crystal's structure and ground state.", "The crystal lies 6 meV per atom above another structure of this formula, one from the Materials Project in space group C2/c."]}, "run_times": {"this_property": ["r²SCAN+U single point, 27 runs (spin-polarised): from 6 s to 18 s (both of those: 28 atoms, 30 k-points) on 16 vCPUs (AMD EPYC), summing to 6.0 min.", "UppASD, classical Heisenberg Monte Carlo temperature scan with the model's ground state and spin waves (2 spins and 14 couplings per cell, supercells of some thousands of spins): 14 s on 16 vCPUs (Intel Xeon).", "Together these used 99 vCPU-minutes."]}}